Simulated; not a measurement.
{"material": "amorphous SiO₂/largely crystalline HfO₂ with an oxide layer of 50% P and 50% W", "family": "dipole layers between amorphous silica and largely crystalline hafnia", "design": {"dopant": "W", "codopant": "P", "share": 50}, "added_cations_1e14_per_cm2": {"P": 3.63, "W": 3.63}, "method": "Learned potentials made this structure. NEP89 quenched the two films, and PET-MAD relaxed them, and then, with every mass set to 25 u, melted the middle of the stack at 5000 K, held it at 3200 K for 4.5 ps, cooled it to 1400 K in 9 ps and then to 100 K, and relaxed it. r²SCAN at 500 eV (PAW, Γ point, dipole correction) then relaxed it for up to 12 steps, towards 0.12 eV/Å. Atoms tagged 0 stayed where the potentials put them, and those tagged 2 moved as one body. The undoped stacks' and crystalline oxides' values were calculated beforehand in the DFT code, with the same PAW files. A threshold shift is the vacuum step of a blank, which is the same stack with a layer of HfO₂, less this stack's. In trials with P alone, no chain of bonds joined the silica to the hafnia in 3 of 16 cells. The shift of such a cell is that of two separate faces with the oxide between them, and not of a bonded gate stack.", "check_against_measurements": "This method missed its check: for six elements, differences between mean shifts were 0.32 V off, where 0.25 was allowed and predicting no change gives 0.44. That supports a large change's direction, and not its size. The other quantities are unchecked. No measured shift was compared for P. No measured shift was compared for W.", "limits": "There is no silicon channel, gate metal or fixed charge, and the layer was put at the interface by hand. The potentials have no explicit long-range electrostatics. PET-MAD's energies favour large dipoles more than r²SCAN's do, so it probably exaggerates differences between layers. The slab's free faces can set its gap. The melt's height is fixed by an assumed volume for each oxide, which the added thickness mostly repeats.", "note": "This is one small glass. Its step scatters from glass to glass by 0.6 to 1.2 V, depending on the layer, so only the mean of many is a prediction. A state's shares are as the DFT code divides it among the atoms, and another division would give other shares.", "zero_of_the_shifts": "The blank only adds HfO₂ to HfO₂, which should shift nothing, yet its vacuum step lies 0.26 ± 0.05 V from that of the stack with no layer, for an unknown cause. So the zero of these shifts is unsure by about that much, and those from the blank were mostly more negative than the measured ones.", "threshold_shift_of_all_cells_V": {"mean": -0.335, "standard_error": 0.097, "cells": 124, "mean_from_the_stack_with_no_layer": -0.058}, "r2SCAN": {"vacuum_step_hafnia_less_silica_eV": -1.304, "slab_gap_eV": 3.088, "highest_filled_state_shares": {"O": 0.95, "Si": 0.0, "Hf": 0.04, "P": 0.0, "W": 0.0}, "lowest_empty_state_shares": {"O": 0.38, "Si": 0.03, "Hf": 0.0, "P": 0.01, "W": 0.59}, "threshold_shift_V": -0.24, "largest_force_left_eV_per_angstrom": 0.119, "dopants": {"P": {"effective_coordination_number": 3.9, "oxygen_bond_angstrom": 1.531, "share_of_its_oxygens_on_Si": 0.0, "share_of_its_oxygens_on_Hf": 0.5}, "W": {"effective_coordination_number": 4.34, "oxygen_bond_angstrom": 1.825, "share_of_its_oxygens_on_Si": 0.28, "share_of_its_oxygens_on_Hf": 0.22}}, "Si_O_Si_bridges": 45, "oxygens_on_one_Si": 6, "O_O_bonds": 0}, "structure_from_the_learned_potentials": {"cell_angstrom": [10.5, 10.5, 31.0], "elements": "O Si Si Si O O O Si O O O O O O O Si O O Si Si O O Si O O Si O O Si O Si O Si O Si O O O Si O O O O O Si Si O O O Si O O O O Si O O Si O O O O O Si O Si O Si Si Si O O O O O Hf O Hf O O Hf Hf Hf Hf Hf O O O Hf O O O O Hf O Hf O O O O O O O O O O O O O Hf O Hf Hf O Hf Hf O O O O Hf Hf O O O Hf O O Hf O Hf Hf Hf O O O Hf O O O O Hf O O P O O O O W P O O O W O O O O O O W P O P O O O O O O O W O", "tags": "111010100110101011000100100011101000011111101111011010101000010100111010111121111111212121222221221212221222122122211111211122211122221122122121111111111111111111111111111111", "positions_angstrom": [[2.164, 9.019, 12.663], [5.1, 9.611, 12.02], [2.25, 0.216, 15.542], [6.634, 8.382, 7.73], [4.589, 2.95, 13.662], [3.826, 2.789, 9.045], [6.643, 9.745, 11.547], [9.465, 2.589, 8.497], [0.504, 2.255, 8.034], [4.992, 8.216, 12.849], [0.059, 6.583, 11.24], [0.215, 10.23, 7.991], [3.917, 9.478, 10.848], [9.564, 5.928, 6.31], [4.796, 0.372, 12.976], [0.152, 10.073, 6.356], [0.025, 1.872, 12.159], [6.316, 4.222, 12.076], [8.408, 1.641, 6.061], [4.251, 2.934, 7.505], [5.741, 6.997, 7.732], [2.73, 1.245, 14.337], [5.97, 5.375, 7.652], [7.142, 5.053, 6.589], [5.684, 6.492, 10.984], [5.689, 0.572, 6.323], [8.088, 7.968, 7.186], [10.138, 7.206, 8.621], [10.217, 0.53, 11.305], [10.141, 4.371, 12.231], [5.757, 4.908, 10.645], [8.391, 1.663, 7.695], [3.196, 3.188, 10.503], [6.766, 9.087, 9.172], [2.854, 0.858, 6.368], [1.548, 0.157, 5.696], [4.211, 0.313, 5.653], [0.966, 0.674, 10.203], [10.354, 7.725, 10.114], [4.442, 5.654, 13.224], [4.18, 4.45, 10.745], [8.785, 0.305, 10.512], [1.596, 3.565, 10.561], [4.683, 4.481, 7.206], [7.768, 9.498, 10.412], [2.595, 8.542, 11.176], [3.14, 7.027, 11.353], [9.534, 2.807, 10.101], [3.076, 2.492, 6.443], [5.379, 4.345, 13.483], [8.187, 6.468, 12.678], [6.43, 4.784, 9.088], [8.905, 8.343, 10.516], [9.149, 4.119, 8.101], [4.559, 6.831, 12.13], [2.651, 0.53, 7.979], [1.292, 8.532, 10.187], [9.586, 7.378, 7.087], [9.504, 0.503, 5.662], [8.792, 3.213, 5.662], [6.974, 1.133, 5.472], [3.298, 2.036, 11.654], [6.045, 9.573, 6.817], [3.807, 1.638, 13.163], [5.433, 1.809, 7.359], [8.686, 4.574, 6.607], [10.289, 9.865, 12.427], [0.768, 9.092, 13.461], [0.14, 3.201, 11.241], [1.196, 0.878, 8.612], [5.91, 4.605, 15.01], [10.424, 8.464, 6.19], [8.554, 2.524, 21.747], [6.681, 2.131, 20.011], [1.49, 3.117, 21.948], [8.405, 6.477, 20.333], [10.215, 1.22, 23.713], [3.337, 3.837, 21.43], [1.373, 7.848, 21.597], [8.452, 5.023, 21.71], [4.783, 1.292, 19.961], [10.203, 3.797, 21.347], [10.286, 9.334, 21.475], [6.694, 9.143, 21.411], [6.715, 4.999, 25.101], [3.068, 5.432, 20.226], [4.966, 8.951, 25.466], [4.935, 2.517, 21.814], [4.966, 7.583, 23.995], [3.378, 7.887, 19.866], [3.21, 3.748, 23.515], [6.714, 6.467, 23.707], [10.218, 3.748, 23.518], [10.214, 4.997, 25.104], [3.212, 1.219, 23.71], [8.633, 1.521, 19.774], [4.962, 3.702, 25.466], [1.467, 8.948, 25.467], [6.727, 5.314, 19.931], [10.214, 6.467, 23.711], [5.008, 10.324, 21.372], [1.466, 3.701, 25.478], [1.464, 0.89, 25.528], [8.464, 0.894, 25.527], [1.292, 4.568, 15.662], [8.461, 6.146, 25.525], [6.722, 3.746, 23.518], [4.966, 0.892, 25.52], [5.052, 5.034, 21.671], [4.965, 2.333, 23.994], [6.722, 8.996, 23.512], [1.738, 1.474, 18.812], [1.464, 7.582, 23.993], [1.463, 6.144, 25.525], [8.465, 7.584, 23.993], [1.642, 6.726, 19.669], [2.972, 0.118, 19.743], [3.206, 2.596, 19.876], [9.682, 5.245, 14.665], [8.503, 7.887, 21.91], [10.214, 10.244, 25.098], [3.087, 9.306, 21.307], [1.368, 10.385, 21.751], [0.111, 10.324, 19.181], [3.216, 6.468, 23.711], [6.717, 10.248, 25.097], [10.217, 8.997, 23.511], [5.651, 10.185, 18.788], [6.751, 3.83, 21.34], [6.758, 7.784, 19.985], [1.464, 2.335, 24.002], [8.466, 2.337, 24.0], [3.214, 10.244, 25.097], [8.47, 3.702, 25.477], [0.066, 2.257, 19.89], [9.833, 8.122, 19.727], [3.213, 4.996, 25.102], [6.718, 1.218, 23.708], [1.842, 3.263, 17.739], [4.966, 6.144, 25.528], [8.468, 8.951, 25.468], [4.991, 6.508, 20.236], [3.214, 8.996, 23.51], [4.088, 1.349, 17.764], [10.396, 8.944, 18.499], [9.768, 4.146, 16.936], [8.598, 3.65, 19.036], [6.374, 1.001, 16.292], [8.982, 6.038, 18.378], [5.081, 0.043, 17.09], [10.298, 4.052, 15.44], [5.128, 6.165, 17.966], [1.177, 8.241, 18.161], [8.605, 10.379, 15.024], [5.441, 4.771, 16.908], [6.543, 9.065, 16.61], [1.623, 0.749, 16.924], [0.158, 5.543, 20.458], [7.4, 4.756, 17.013], [9.359, 8.994, 17.367], [5.015, 7.804, 21.881], [7.985, 10.174, 16.584], [2.146, 4.534, 17.012], [5.366, 3.452, 17.976], [8.632, 4.647, 17.895], [8.415, 10.336, 20.944], [3.556, 4.615, 16.396], [0.102, 7.612, 13.691], [10.162, 2.723, 14.884], [1.813, 5.76, 17.822], [3.682, 9.923, 16.001], [1.13, 9.729, 14.891], [9.809, 6.094, 12.9], [8.446, 0.93, 17.855]]}, "structure_after_r2SCAN": {"cell_angstrom": [10.5, 10.5, 31.0], "elements": "O Si Si Si O O O Si O O O O O O O Si O O Si Si O O Si O O Si O O Si O Si O Si O Si O O O Si O O O O O Si Si O O O Si O O O O Si O O Si O O O O O Si O Si O Si Si Si O O O O O Hf O Hf O O Hf Hf Hf Hf Hf O O O Hf O O O O Hf O Hf O O O O O O O O O O O O O Hf O Hf Hf O Hf Hf O O O O Hf Hf O O O Hf O O Hf O Hf Hf Hf O O O Hf O O O O Hf O O P O O O O W P O O O W O O O O O O W P O P O O O O O O O W O", "tags": "111010100110101011000100100011101000011111101111011010101000010100111010111121111111212121222221221212221222122122211111211122211122221122122121111111111111111111111111111111", "positions_angstrom": [[2.273, 9.161, 12.529], [5.195, 9.61, 11.969], [2.516, 0.31, 15.355], [6.634, 8.382, 7.73], [4.824, 2.979, 13.615], [3.826, 2.789, 9.045], [6.755, 9.681, 11.561], [9.465, 2.589, 8.497], [0.504, 2.255, 8.034], [5.028, 8.252, 12.855], [0.177, 6.646, 11.193], [0.215, 10.23, 7.991], [4.06, 9.453, 10.755], [9.564, 5.928, 6.31], [4.934, 0.433, 12.843], [0.152, 10.073, 6.356], [0.034, 1.913, 12.139], [6.424, 4.248, 11.929], [8.408, 1.641, 6.061], [4.251, 2.934, 7.505], [5.741, 6.997, 7.732], [2.873, 1.356, 14.158], [5.97, 5.375, 7.652], [7.142, 5.053, 6.589], [5.724, 6.55, 10.958], [5.689, 0.572, 6.323], [8.088, 7.968, 7.186], [10.138, 7.206, 8.621], [10.24, 0.569, 11.291], [10.114, 4.444, 12.156], [5.772, 4.969, 10.594], [8.391, 1.663, 7.695], [3.211, 3.271, 10.468], [6.766, 9.087, 9.172], [2.854, 0.858, 6.368], [1.548, 0.157, 5.696], [4.211, 0.313, 5.653], [0.996, 0.688, 10.199], [10.446, 7.781, 10.069], [4.57, 5.645, 13.181], [4.188, 4.544, 10.678], [8.814, 0.336, 10.484], [1.607, 3.605, 10.559], [4.683, 4.481, 7.206], [7.827, 9.504, 10.378], [2.7, 8.578, 11.089], [3.184, 7.057, 11.378], [9.539, 2.822, 10.091], [3.076, 2.492, 6.443], [5.585, 4.376, 13.366], [8.311, 6.609, 12.728], [6.43, 4.784, 9.088], [8.997, 8.39, 10.477], [9.149, 4.119, 8.101], [4.618, 6.864, 12.128], [2.651, 0.53, 7.979], [1.407, 8.55, 10.082], [9.586, 7.378, 7.087], [9.504, 0.503, 5.662], [8.792, 3.213, 5.662], [6.974, 1.133, 5.472], [3.411, 2.136, 11.598], [6.045, 9.573, 6.817], [3.988, 1.722, 13.05], [5.433, 1.809, 7.359], [8.686, 4.574, 6.607], [10.368, 9.883, 12.38], [0.916, 9.169, 13.389], [0.14, 3.241, 11.224], [1.196, 0.878, 8.612], [6.354, 4.69, 14.761], [10.424, 8.464, 6.19], [9.05, 2.839, 21.34], [7.197, 2.412, 19.602], [1.983, 3.467, 21.505], [8.903, 6.786, 19.911], [10.721, 1.544, 23.269], [3.832, 4.17, 20.996], [1.878, 8.161, 21.138], [8.945, 5.359, 21.312], [5.292, 1.635, 19.541], [10.684, 4.127, 20.907], [10.799, 9.632, 21.033], [7.196, 9.463, 20.979], [7.221, 5.323, 24.658], [3.549, 5.759, 19.795], [5.473, 9.275, 25.022], [5.445, 2.853, 21.374], [5.473, 7.907, 23.552], [3.878, 8.202, 19.405], [3.717, 4.072, 23.072], [7.221, 6.79, 23.263], [10.725, 4.072, 23.075], [10.721, 5.321, 24.661], [3.719, 1.543, 23.267], [9.131, 1.793, 19.387], [5.468, 4.026, 25.022], [1.974, 9.271, 25.024], [7.224, 5.64, 19.509], [10.72, 6.791, 23.268], [5.524, 10.654, 20.942], [1.973, 4.025, 25.034], [1.97, 1.214, 25.084], [8.971, 1.218, 25.083], [1.731, 4.759, 15.329], [8.968, 6.469, 25.081], [7.228, 4.07, 23.075], [5.472, 1.216, 25.076], [5.553, 5.36, 21.234], [5.472, 2.657, 23.551], [7.229, 9.32, 23.069], [2.2, 1.763, 18.499], [1.97, 7.906, 23.549], [1.97, 6.468, 25.082], [8.972, 7.908, 23.55], [2.131, 7.053, 19.219], [3.495, 0.415, 19.326], [3.691, 2.885, 19.496], [9.977, 5.324, 14.588], [9.002, 8.193, 21.472], [10.721, 10.568, 24.655], [3.614, 9.61, 20.867], [1.878, 10.688, 21.301], [0.508, 10.614, 18.829], [3.723, 6.792, 23.267], [7.224, 10.572, 24.654], [10.723, 9.321, 23.068], [6.104, 10.504, 18.356], [7.266, 4.147, 20.901], [7.252, 8.109, 19.552], [1.97, 2.659, 23.558], [8.973, 2.661, 23.556], [3.72, 10.568, 24.654], [8.976, 4.026, 25.033], [0.554, 2.542, 19.51], [10.307, 8.392, 19.29], [3.72, 5.32, 24.659], [7.225, 1.542, 23.264], [2.354, 3.539, 17.406], [5.473, 6.468, 25.084], [8.975, 9.275, 25.025], [5.487, 6.828, 19.813], [3.72, 9.32, 23.067], [4.489, 1.635, 17.302], [10.824, 9.26, 18.08], [10.293, 4.232, 16.774], [9.122, 4.001, 18.872], [6.737, 1.274, 15.862], [9.428, 6.308, 17.918], [5.456, 0.299, 16.682], [10.751, 4.162, 15.252], [5.66, 6.438, 17.532], [1.619, 8.594, 17.717], [9.0, 10.699, 14.641], [5.917, 4.937, 16.638], [6.968, 9.353, 16.191], [1.948, 0.946, 16.702], [0.64, 5.873, 20.011], [7.878, 4.771, 16.742], [9.757, 9.33, 16.985], [5.496, 8.132, 21.439], [8.368, 10.51, 16.197], [2.639, 4.791, 16.646], [5.717, 3.717, 17.818], [9.121, 4.863, 17.609], [8.896, 10.637, 20.558], [4.049, 4.848, 16.037], [0.299, 7.673, 13.632], [10.654, 2.829, 14.705], [2.298, 6.053, 17.395], [3.992, 10.072, 15.732], [1.364, 9.797, 14.799], [9.935, 6.186, 12.847], [8.843, 1.284, 17.452]]}, "run_times": ["melt and quench of 2 cells with the learned potential PET-MAD, 64 runs (174 atoms): 2,220 to 6,675 s each on 4 vCPUs (AMD EPYC, Intel Xeon).", "r²SCAN relaxation, 128 runs (174 atoms): 137 to 687 s each on 16 vCPUs (AMD EPYC, Intel Xeon).", "HSE06 single point, 4 runs (174 atoms): 412 to 804 s each on 16 vCPUs (AMD EPYC, Intel Xeon)."]}